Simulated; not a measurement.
{"formula": "Sc15C19", "space_group": "P4/mnc", "property": "relaxed structure and formation energy", "method": {"name": "r²SCAN", "program": "dft", "known_error": "On alloys and other crystals with few anions or none in our tests, it missed measured formation enthalpies by 0.05 eV per atom and volumes by 1.5% on average. Its competing phases and elements may have used any of our builds. Put on one zero, their energies agreed within 0.13 meV per atom in nine of ten, but about one magnetic run in fifty ended in another state."}, "notes": ["A learned potential took the relaxation's first steps, and DFT finished it. No distortion of lower symmetry was looked for, except any that an order of spins or orbitals brings, so the crystal may be unstable against one.", "The hull is built from a list of measured and predicted phases of these elements, in the same method. Most of those were relaxed by a learned potential and then loosely by DFT, which in a few left the potential's cell as it was.", "In our tests the cohesive energies of 22 transition metals missed by 0.4 eV per atom on average, and a compound carries its elements' errors in proportion.", "The states at the Fermi level are averaged over about 0.1 eV.", "A label such as Sc1 counts that element's sites, in the structure's order.", "The formation energy is relative to hcp Sc (ferromagnetic in r²SCAN, unlike the real metal; the moments lower that metal by about 40 meV per Sc atom) and graphite.", "Our list of phases has no other structure of this formula, so none was compared.", "The relaxed crystal is itself among the listed phases, one from the Materials Project."], "values": {"formation_energy_eV_per_atom": -0.563, "energy_above_hull_meV_per_atom": 0, "cohesive_energy_eV_per_atom": 6.59, "band_gap_eV": 0.0, "states_at_fermi_level_per_eV_per_atom": 0.27, "unenhanced_sommerfeld_coefficient_mJ_per_K2_per_mol_of_atoms": 0.64, "density_g_per_cm3": 3.61, "volume_Å3_per_atom": 12.2, "magnetic_order": "none", "dimensions_of_bonding": 3, "is_polar": false, "nearest_neighbours_Å": {"C–C": 1.33, "Sc–C": 2.14}, "neighbours": {"Sc1 and Sc3": "6 C at 2.32 to 2.45 Å and 12 Sc at 3.11 to 3.44 Å [ScC₆ octahedron]", "Sc2": "6 C (4 at 2.39, 1 at 2.43 and 1 at 2.51 Å) and 12 Sc (4 at 3.37, 4 at 3.45 and 4 at 3.55 Å) [ScC₆ octahedron; 4 more C at 3.12 Å]", "Sc4": "7 C at 2.14 to 2.62 Å and 10 Sc at 3.11 to 3.59 Å [2 more C at 3.09 to 3.18 Å]", "C1": "6 Sc (4 at 2.34 and 2 at 2.43 Å)", "C2 and C4": "6 Sc at 2.14 to 2.51 Å", "C3": "2 C at 1.33 Å (175° apart) and 4 Sc (2 at 2.46 and 2 at 2.62 Å)", "C5": "1 C at 1.33 Å and 5 Sc at 2.39 to 2.48 Å"}, "lowest_mixture_of_other_formulas": [{"formula": "Sc3C4", "space_group": "P4/mnc", "share_of_atoms": 0.912, "formation_energy_eV_per_atom": -0.554, "structure_is_from": "the Materials Project"}, {"formula": "Sc4C3", "space_group": "I-43d", "share_of_atoms": 0.088, "formation_energy_eV_per_atom": -0.641, "structure_is_from": "the Materials Project"}], "energy_above_that_mixture_meV_per_atom": -1}, "structure": {"cell": {"a": 7.541, "c": 14.583}, "sites": [["Sc", "2a", 0, 0, 0], ["Sc", "4e", 0, 0, 0.3334], ["Sc", "8h", 0.2042, 0.4078, 0], ["Sc", "16i", 0.0983, 0.7165, 0.1463], ["C", "2b", 0, 0, 0.5], ["C", "4e", 0, 0, 0.1611], ["C", "8g", 0.3494, 0.8494, 0.25], ["C", "8h", 0.1032, 0.698, 0], ["C", "16i", 0.0942, 0.3029, 0.333]], "relaxed_in": "r²SCAN", "before_relaxation": {"source": "a calculated one from the Materials Project", "space_group": "P4/mnc", "cell": {"a": 7.539, "c": 14.587}, "sites": [["Sc", "2a", 0, 0, 0], ["Sc", "4e", 0, 0, 0.3336], ["Sc", "8h", 0.2038, 0.4076, 0], ["Sc", "16i", 0.0983, 0.7164, 0.1464], ["C", "2b", 0, 0, 0.5], ["C", "4e", 0, 0, 0.1614], ["C", "8g", 0.3492, 0.8492, 0.25], ["C", "8h", 0.1031, 0.698, 0], ["C", "16i", 0.0941, 0.3028, 0.3327]]}}, "notes_on_the_results": {"notes": ["Through its 6 to 7 C, each Sc shares faces with 0 to 2 Sc, edges with 6 to 12 Sc, and corners with 4 to 10 Sc.", "No lower state came from starting with parallel spins."]}, "run_times": {"relaxation_and_ground_state": ["The learned potential PET-MAD, first guess at the structure, which DFT may not use (68 atoms): 15 s on 4 vCPUs (Intel Xeon).", "r²SCAN single point, 3 runs (68 atoms): from 16 s (18 k-points, spin-polarised) to 66 s (128 k-points) on 16 vCPUs (Intel Xeon), summing to 1.7 min.", "r²SCAN single point (68 atoms, 75 k-points, spin-polarised, light settings): 4 s on one H100 GPU.", "r²SCAN single point (68 atoms, 75 k-points, spin-polarised, light settings): 66 s on 4 vCPUs (AMD EPYC 9R45).", "r²SCAN relaxation (68 atoms, 75 k-points, 6 steps): 43 s on 16 vCPUs (AMD EPYC).", "r²SCAN single point with band energies (68 atoms, 64 k-points, bands at 58 k-points): 48 s on 16 vCPUs (AMD EPYC).", "Together these used 56 vCPU-minutes and 4 s of an H100."]}}